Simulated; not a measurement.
{"formula": "SrPt2ZnGa2", "space_group": "P-3m1", "property": "relaxed structure and formation energy", "method": {"name": "r²SCAN", "program": "our DFT code", "known_error": "On alloys and other crystals with few anions or none in our tests, it missed measured formation enthalpies by 0.05 eV per atom and volumes by 1.5% on average. Its competing phases and elements may have used any of our builds. Put on one zero, their energies agreed within 0.13 meV per atom in nine of ten, but about one magnetic run in fifty ended in another state."}, "notes": ["A learned potential took the relaxation's first steps, and DFT finished it. No distortion of lower symmetry was looked for, except any that an order of spins or orbitals brings, so the crystal may be unstable against one.", "The values with spin–orbit coupling rest on a further run, with no atom moved. All the others leave it out. In our tests on six compounds, our DFT code and VASP differed by 0.01 eV per atom on average in the coupling's effect on the formation energy.", "The hull is built from a list of measured and predicted phases of these elements, in the same method. Most of those were relaxed by a learned potential and then loosely by DFT, which in a few left the potential's cell as it was.", "In our tests the cohesive energies of 22 transition metals missed by 0.4 eV per atom on average, and a compound carries its elements' errors in proportion.", "The states at the Fermi level are averaged over about 0.1 eV.", "The formation energy is relative to fcc Sr (ferromagnetic in r²SCAN, unlike the real metal; the moments lower that metal by about 8 meV per Sr atom), fcc Pt, hcp Zn and α-Ga.", "Our list of phases has no other structure of this formula, so none was compared."], "values": {"formation_energy_eV_per_atom": -0.78, "energy_above_hull_meV_per_atom": 27, "cohesive_energy_eV_per_atom": 4.16, "band_gap_eV": 0.0, "states_at_fermi_level_per_eV_per_atom": 0.39, "unenhanced_sommerfeld_coefficient_mJ_per_K2_per_mol_of_atoms": 0.91, "density_g_per_cm3": 9.7, "volume_Å3_per_atom": 19.47, "magnetic_order": "none", "formation_energy_with_spin_orbit_eV_per_atom": -0.757, "band_gap_with_spin_orbit_eV": 0.0, "states_at_fermi_level_with_spin_orbit_per_eV_per_atom": 0.39, "dimensions_of_bonding": 3, "is_polar": false, "nearest_neighbours_Å": {"Pt–Ga": 2.5, "Pt–Zn": 2.8, "Sr–Ga": 3.35}, "neighbours": {"Sr": "6 Ga at 3.35 Å, 6 Pt at 3.42 Å and 2 Zn at 3.62 Å", "Pt": "4 Ga (3 at 2.50 and 1 at 2.66 Å), 3 Zn at 2.80 Å and 3 Sr at 3.42 Å", "Zn": "6 Pt at 2.80 Å, 6 Ga at 2.85 Å and 2 Sr at 3.62 Å", "Ga": "4 Pt (3 at 2.50 and 1 at 2.66 Å), 3 Zn at 2.85 Å and 3 Sr at 3.35 Å"}, "shortest_distances_of_other_pairs_Å": {"Pt–Pt": 3.57, "Ga–Ga": 3.72}, "lowest_mixture_of_other_formulas": [{"formula": "Sr2Pt3Ga5", "space_group": "Ibam", "share_of_atoms": 0.417, "formation_energy_eV_per_atom": -0.857, "structure_is_from": "Alexandria"}, {"formula": "Sr2Pt4ZnGa3", "space_group": "P-4m2", "share_of_atoms": 0.417, "formation_energy_eV_per_atom": -0.904, "structure_is_from": "Alexandria"}, {"formula": "PtZn3", "space_group": "I4/mmm", "share_of_atoms": 0.167, "formation_energy_eV_per_atom": -0.441, "structure_is_from": "the Materials Project"}], "energy_above_that_mixture_meV_per_atom": 27}, "structure": {"cell": {"a": 4.319, "c": 7.23}, "sites": [["Sr", "1a", 0, 0, 0], ["Pt", "2d", "1/3", "2/3", 0.323], ["Zn", "1b", 0, 0, 0.5], ["Ga", "2d", "1/3", "2/3", 0.6906]], "relaxed_in": "r²SCAN", "before_relaxation": {"source": "a calculated one from the Alexandria database", "space_group": "P-3m1", "cell": {"a": 4.367, "c": 7.248}, "sites": [["Sr", "1a", 0, 0, 0], ["Pt", "2d", "1/3", "2/3", 0.3201], ["Zn", "1b", 0, 0, 0.5], ["Ga", "2d", "1/3", "2/3", 0.6933]]}}, "notes_on_the_results": {"notes": ["No lower state came from starting with parallel or opposed spins."]}, "run_times": {"relaxation_and_ground_state": ["The learned potential PET-MAD, first guess at the structure, which DFT may not use (6 atoms): 18 s on 4 vCPUs (AMD EPYC).", "Our DFT code, r²SCAN single point, 10 runs: from 7 s (6 atoms, 320 k-points, light settings) to 21 s (12 atoms, 192 k-points, spin-polarised, light settings) on 4 vCPUs (AMD EPYC), summing to 1.9 min.", "Our DFT code, r²SCAN single point, 2 runs (12 atoms, 160 k-points, spin-polarised, light settings): 11 s each on 16 vCPUs (AMD EPYC).", "Our DFT code, r²SCAN relaxation (6 atoms, 375 k-points, 5 steps): 15 s on 4 vCPUs (AMD EPYC).", "Our DFT code, r²SCAN relaxation (6 atoms, 972 k-points, 4 steps): 5 s on 16 vCPUs (AMD EPYC).", "Our DFT code, r²SCAN single point with band energies (6 atoms, 450 k-points, bands at 237 k-points): 27 s on 4 vCPUs (AMD EPYC).", "Our DFT code, r²SCAN single point with density of states (6 atoms, 196 k-points, 1,568-point k-mesh for the density of states): 12 s on 4 vCPUs (AMD EPYC).", "Our DFT code, r²SCAN+SOC single point with density of states (6 atoms, 196 k-points, 1,568-point k-mesh for the density of states): 18 s on 16 vCPUs (AMD EPYC).", "Together these used 25 vCPU-minutes."]}}